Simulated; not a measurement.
{"formula": "PdC10N2H10I2", "space_group": "C2/m", "property": "orbital make-up of the electronic states", "method": {"name": "r²SCAN+rVV10, with Löwdin's projections of the states", "program": "our DFT code", "known_error": "In our tests on 61 crystals, our DFT code and VASP agreed within 0.05 eV on a centre and 1 point on a share nine times in ten, but another choice of orbitals often changes a share by 10 to 60% of itself, and typically moves a centre by 0.1 eV, or by 0.3 for an early metal's d and 0.7 for a metal's p."}, "notes": ["Our DFT code projects the states on free atoms' orbitals, made orthogonal by Löwdin's method, and our own script averages over energy, so counts and shares are approximate.", "A shell's centre is the mean energy of the middle 80% of its filled states, over all its element's atoms, and its marks are the means around their 10% and 90% points. Its count includes its share of the bonds, so a formally empty shell has one too.", "Energies are from the valence-band top, and states are counted down to −12 eV. A shell may have gaps between its marks, so its centre is a mean and needn't be a level. Weight in a distant band can pull a mark far out, and the centre too.", "The shares of the highest filled and the lowest empty state are means over any states that are degenerate with them. Those within 0.3 eV can differ, since a flatter band nearby can outweigh that state.", "The rest of the states lies in shells that aren't named, such as most elements' outer s, or in no orbital, as between the atoms. Most metals' empty p shells aren't projected on, so their neighbours' counts and shares take in part of that weight.", "These states are calculated without spin–orbit coupling, which would split I 5p."], "caution": "Some of these results are doubtful; see the notes after them.", "structure": {"cell": {"a": 7.611, "b": 15.224, "c": 5.498, "beta": 93.88}, "sites": [["N", "4g", 0, 0.1328, 0], ["H", "4g", 0, 0.386, 0], ["H", "8j", 0.1164, 0.1375, 0.6724], ["H", "8j", 0.1235, 0.3022, 0.6609], ["Pd", "2a", 0, 0, 0], ["C", "4g", 0, 0.3147, 0], ["C", "8j", 0.0648, 0.1772, 0.8152], ["C", "8j", 0.0673, 0.2681, 0.8102], ["I", "4i", 0.259, 0, 0.3455]], "relaxed_in": "r²SCAN+rVV10", "starting_structure": "a measured one from the Crystallography Open Database"}, "values": {"filled_shells": {"N 2p": {"electrons_per_atom": 3.5, "centre_eV": -5.97, "lower_mark_eV": -11.0, "upper_mark_eV": -2.7}, "H 1s": {"electrons_per_atom": 0.7, "centre_eV": -6.71, "lower_mark_eV": -11.0, "upper_mark_eV": -4.0}, "Pd 4d": {"electrons_per_atom": 8.9, "centre_eV": -1.86, "lower_mark_eV": -4.6, "upper_mark_eV": -0.4}, "C 2p": {"electrons_per_atom": 2.9, "centre_eV": -5.74, "lower_mark_eV": -10.7, "upper_mark_eV": -2.1}, "I 5p": {"electrons_per_atom": 5.4, "centre_eV": -1.11, "lower_mark_eV": -3.0, "upper_mark_eV": -0.2}}, "shares_within_0.3_eV_of_the_valence_band_top_percent": {"I 5p": 66, "Pd 4d": 30, "C 2p": 1, "N 2p": 1, "the rest": 2}, "shares_within_0.3_eV_of_the_conduction_band_bottom_percent": {"Pd 4d": 38, "I 5p": 31, "N 2p": 13, "C 2p": 4, "H 1s": 2, "the rest": 12}, "shares_of_the_highest_filled_state_percent": {"I 5p": 67, "Pd 4d": 29, "C 2p": 1, "N 2p": 1, "the rest": 2}, "shares_of_the_lowest_empty_state_percent": {"Pd 4d": 37, "I 5p": 31, "N 2p": 11, "C 2p": 5, "H 1s": 1, "the rest": 13}}, "ground_state": {"method": "r²SCAN+rVV10", "program": "our DFT code", "energy_above_hull_meV_per_atom": 212, "magnetic_order": "none"}, "notes_on_the_results": {"notes": ["What a shell has below the lowest energy that is counted, as in the 2s bands of N, O and F, is left out, so its count can be short. That limit may run through a band here, so the marks and centres of N 2p, H 1s and C 2p may depend on it.", "The remaining notes are on the crystal's structure and ground state.", "Its volume ends 7% smaller and its cell's a ends 13% shorter than in the measured structure from which it began. The calculation leaves out thermal and zero-point expansion.", "In our tests on crystals of molecules, so narrow a gap in r²SCAN+rVV10 was typically 25 to 40% narrower than HSE06's."]}, "run_times": {"this_property": ["Our DFT code, r²SCAN+rVV10 single point with density of states (25 atoms, 80 k-points, 640-point k-mesh for the density of states): 28 s on 16 vCPUs (AMD EPYC)."]}}